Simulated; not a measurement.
{"formula": "Y4ZnSe2", "space_group": "C2/m", "property": "orbital make-up of the electronic states", "method": {"name": "r²SCAN+rVV10, with Löwdin's projections of the states", "program": "our DFT code", "known_error": "In our tests on 61 crystals, our DFT code and VASP agreed within 0.05 eV on a centre and 1 point on a share nine times in ten, but another choice of orbitals often changes a share by 10 to 60% of itself, and typically moves a centre by 0.1 eV, or by 0.3 for an early metal's d and 0.7 for a metal's p."}, "notes": ["Our DFT code projects the states on free atoms' orbitals, made orthogonal by Löwdin's method, and our own script averages over energy, so counts and shares are approximate.", "A shell's centre is the mean energy of the middle 80% of its filled states, over all its element's atoms, and its marks are the means around their 10% and 90% points. Its count includes its share of the bonds, so a formally empty shell has one too.", "In our tests against measurement (in arXiv:1505.05245 and arXiv:2007.11150), r²SCAN put the d states of Zn and Cd 1.6 to 3.2 eV too high.", "Energies are from the Fermi level, and states are counted down to −17 eV. A shell may have gaps between its marks, so its centre is a mean and needn't be a level. Weight in a distant band can pull a mark far out, and the centre too.", "Densities of states are of both spins, and are converged to about 5%, except beside narrow peaks and in dips. Those at the Fermi level are averaged over about 0.1 eV, so beside a steep edge they take in its tail.", "The rest of the states lies in shells that aren't named, such as most elements' outer s, or in no orbital, as between the atoms. Most metals' empty p shells aren't projected on, so their neighbours' counts and shares take in part of that weight.", "The d shell of Y is wide enough to take in part of the neighbours' states, so its weight in the filled states and at the Fermi level can be too high.", "These states are calculated without spin–orbit coupling, which would split Se 4p."], "structure": {"cell": {"a": 14.732, "b": 3.97, "c": 6.991, "beta": 117.67}, "sites": [["Y", "4i", 0.1157, 0, 0.766], ["Y", "4i", 0.3783, 0, 0.6878], ["Zn", "2a", 0, 0, 0], ["Se", "4i", 0.2448, 0, 0.2345]], "relaxed_in": "r²SCAN+rVV10", "starting_structure": "a calculated one from the Alexandria database"}, "values": {"filled_shells": {"Y 4d": {"electrons_per_atom": 2.2, "centre_eV": -1.97, "lower_mark_eV": -7.0, "upper_mark_eV": -0.2}, "Zn 3d": {"electrons_per_atom": 9.9, "centre_eV": -7.46, "lower_mark_eV": -7.5, "upper_mark_eV": -7.4}, "Se 4p": {"electrons_per_atom": 4.6, "centre_eV": -4.7, "lower_mark_eV": -5.7, "upper_mark_eV": -3.5}}, "states_at_the_fermi_level_per_eV_per_atom": 0.6, "mean_states_per_eV_per_atom_in_ranges_from_the_fermi_level": {"−1.5 to 0 eV": 0.65, "−0.3 to 0 eV": 0.77, "0 to 0.3 eV": 0.51, "0 to 1.5 eV": 0.54}, "shares_at_the_fermi_level_percent": {"Y 4d": 84, "Se 4p": 3, "the rest": 13}, "states_at_the_fermi_level_per_eV_per_atom_of_its_element": {"Y 4d": 0.88, "Zn 3d": 0.015, "Se 4p": 0.072}}, "ground_state": {"method": "r²SCAN+rVV10", "program": "our DFT code", "energy_above_hull_meV_per_atom": 106, "magnetic_order": "none"}, "notes_on_the_results": {"notes": ["Within 1.5 eV of the Fermi level the density of states, per eV and atom and averaged over about 0.1 eV, is highest (1.05) at −0.30 eV. It stays above half of that from −0.97 to +0.13 eV. Within 1.5 eV of the Fermi level it is lowest (0.25) at −1.20 eV."]}, "run_times": {"this_property": ["Our DFT code, r²SCAN+rVV10 single point with density of states (7 atoms, 486 k-points, 3,179-point k-mesh for the density of states): 76 s on 16 vCPUs (Intel Xeon)."]}}